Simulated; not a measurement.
{"formula": "Zn4Se3S", "space_group": "P-43m", "property": "point defect", "of": {"defect": "S vacancy"}, "method": {"name": "r²SCAN supercell at one k-point, searched from several starting structures in PBEsol, corrected for its size, and set against HSE06's band edges, with the energies of the states that are stable or nearly so from a larger supercell of 96 atoms", "program": "VASP 6.6.1, with our DFT code for the band edges and the permittivity, and pydefect 0.10.1 for the correction", "known_error": "Seven anion vacancies' levels were 0.6 eV from measured ones on average; formation energies were 0.5 eV off for Schottky and Frenkel pairs, nearly all in halides, and a like calculation of neutral oxygen vacancies was 0.8 eV off; those tests had no larger supercell."}, "notes": ["The remaining notes are on the crystal's structure and ground state.", "The gap in r²SCAN is typically 20 to 30% too narrow, by our tests."], "caution": "Some of these results are doubtful; see the notes after them.", "values": {"host_band_gap_eV": 2.58, "stable_charges": [2, 0, -2], "further_charges_may_be_stable": true, "transition_levels": [{"charges": "+2/0", "above_valence_band_eV": 1.5, "below_conduction_band_eV": 1.09}, {"charges": "0/-2", "above_valence_band_eV": 2.4, "below_conduction_band_eV": 0.18}], "formation_energy_with_fermi_level_at_valence_band_top_eV": {"+2": -0.85, "+1": 1.12, "0": 2.14, "-1": 4.63, "-2": 6.94, "-3": 10.51}, "formation_energy_with_fermi_level_in_mid_gap_eV": 1.73, "growth_for_these_energies": {"favours_the_defect": "most", "chemical_potentials_from_elements_at_0_K_eV": {"S": -1.96}, "in_equilibrium_with": ["the phases into which the crystal would decompose, in its place", "elemental Zn", "solid ZnSe from the Materials Project"]}, "opposite_growth": {"chemical_potentials_from_elements_at_0_K_eV": {"S": -0.26}, "in_equilibrium_with": ["the phases into which the crystal would decompose, in its place", "elemental Se", "solid ZnS from the Materials Project"], "adds_to_formation_energy_eV": 1.7}, "capture_of_a_carrier": {"charge_before": 1, "captures": "electron", "zero_phonon_line_eV": 1.57, "relaxation_energy_eV": 1.25, "mean_phonon_energy_meV": 12, "huang_rhys_factor": 107.4, "classical_barrier_to_nonradiative_capture_eV": 0.02, "emission_peak_if_radiative_eV": null, "emission_width_at_300_K_eV": null}}, "structure": {"cell": {"a": 5.597}, "sites": [["Zn", "4e", 0.2436, 0.2436, 0.2436], ["Se", "3c", 0, 0.5, 0.5], ["S", "1a", 0, 0, 0]], "relaxed_in": "r²SCAN", "starting_structure": "an ordered model of a disordered alloy, made by putting other elements into a structure from the Materials Project or the Crystallography Open Database and relaxing it with the learned potential PET-OMat"}, "ground_state": {"method": "r²SCAN", "program": "our DFT code", "energy_above_hull_meV_per_atom": 7, "magnetic_order": "none"}, "notes_on_the_results": {"notes": ["Charges from +2 to −4 were calculated, in a supercell of 48 atoms whose images lie 9.7 Å apart. There, at one mean-value k-point, away from Γ, VASP relaxed 19 defect structures with PBEsol, and then, with r²SCAN, the best at each charge that the defect held. A relaxation stops, often at its first step in the second functional, once it is predicted to gain under 4 meV more in the first or 8 meV in the second, and that gain is counted. One that runs out of steps may have up to 50 meV left. The size correction (after Kumagai and Oba) uses a static permittivity of 9.3.", "Aligned by the mean electrostatic potential, HSE06's valence-band top lies 0.36 eV below r²SCAN's, and its conduction-band bottom 0.21 eV above r²SCAN's, whose gap is 2.01 eV with the supercell's settings. Unless it is said below, a deep level stays put while those edges move, so its depth changes by that edge's shift.", "With r²SCAN, VASP also relaxed the states that are stable or nearly so in a larger supercell, of 96 atoms whose images lie 13.7 Å apart, and corrected them likewise. That changed their energies by +0.01 eV at +2, −0.02 eV at +1, −0.04 eV at 0, −0.01 eV at −1 and +0.07 eV at −2. The results include those changes, while the structures, the relaxation that follows a capture and any other state's energy are the first cell's. Counting from the valence-band top, the first cell alone gave (+2/0) at 1.52 eV; (0/−2) at 2.35 eV.", "The level (+2/0) takes more than one electron at once (negative U), and there the charge +1 lies 0.48 eV higher. The level (0/−2) takes more than one electron at once, but there the charge −1 lies 0.09 eV higher, so near that a negative U isn't shown.", "At a charge of +2, its 4 nearest Zn (at first 2.36 Å away) move about 0.7 Å outwards. At a charge of 0, its 4 nearest Zn (at first 2.36 Å away) move by up to 0.6 Å outwards and 0.6 Å inwards. At a charge of −2, its 4 nearest Zn (at first 2.36 Å away) move about 0.45 Å inwards.", "These energies put the crystal 7 meV per atom above its competing phases of other formulas, which is within the functional's error, so it is taken as level with them, which narrows the chemical potentials' range or fixes them.", "At a charge of +1 the defect can capture an electron from the conduction-band bottom, which frees 1.57 eV. The atoms then move, by 8.1 amu^½ Å in mass-weighted distance, and give 1.25 eV to phonons, so the emission peaks at 0.31 eV. Of that relaxation, 0.10 eV is the correction for the cell's size, mostly for the ions' polarisation beyond it. The motion and its forces are only those within the cell. By the forces that set off that motion, the phonons' mean energy is 12 meV, and so the Huang–Rhys factor is 107. That makes the band 0.29 eV wide at half its height in the cold, and 0.60 eV at 300 K. The two states' parabolas cross 0.02 eV up, which is the classical barrier to capture without light. Any error in HSE06's gap passes into these energies. This capture is at the level (+1/0), 1.01 eV above the valence-band top and 1.57 eV below the conduction-band bottom. That isn't among the levels above, since the state at a charge of +1 misses being stable by 0.48 eV where it comes nearest. In that state, with one unpaired electron and 45% of the atoms' spin on two Zn, its 4 nearest Zn (at first 2.36 Å away) move by up to 0.6 Å outwards. Stiff modes rule the phonons' mean energy, so the Huang–Rhys factor is a lower bound. By these energies so much of what the capture frees goes to phonons that it would hardly give light, so its peak and width are only for information. In our tests in GaN, this method's emission peaks were 0.15 to 0.9 eV too low.", "That near the conduction-band bottom, and at so high a charge, (0/−2) may not lie in the gap at all, given the error of the correction for the cell's size.", "With the Fermi level at the valence-band top, the formation energy is 14.05 eV at a charge of −4. By these runs that charge is never stable, and in a larger cell the defect may not keep it.", "With the Fermi level less than 0.43 eV above the valence-band top its energy is below zero, so it would form until it had pushed the Fermi level back.", "At a charge of −3, where it isn't stable, the last carriers may be the band's own, which only so small a cell holds near the defect. The size correction reaches 2.0 eV in the first supercell, so the energy at a charge of −3 is less sure. The level (0/−2) lies inside r²SCAN's own conduction band, and would leave the gap if it moved with that edge to HSE06's. HSE06 often makes so wide a gap too narrow, by a few tenths of an eV or, in the widest, by over 2 eV, so levels may lie further from one edge or both than is given, and one just inside the true gap may be missed. The edges' error also passes into the formation energies of charged states, and of those with a shallow or localised carrier."]}, "run_times": {"this_property": ["Our DFT code, r²SCAN single point (8 atoms, 54 k-points): 5 s on 4 vCPUs (AMD EPYC).", "Our DFT code, HSE06 single point (8 atoms, 54 k-points): 9 s on 16 vCPUs (AMD EPYC).", "Our DFT code, r²SCAN single point with band energies (8 atoms, 108 k-points, bands at 4 k-points): 7 s on 4 vCPUs (AMD EPYC).", "Our DFT code, r²SCAN DFPT Γ-point phonons, permittivity and Born charges with their ground state (8 atoms, 5×5×5 k-mesh, 5×5×5 k-mesh for the density and further k-points of its own for the field's response): 20 s on 16 vCPUs (AMD EPYC).", "pydefect, finite-size charge corrections, 30 runs: 2 to 3 s each on 4 vCPUs (AMD EPYC), summing to 66 s.", "Its runs, timed or not, include those on the perfect crystal, and any on an element, but not those behind its hull of competing phases."]}}